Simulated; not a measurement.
{"formula": "CoO", "space_group": "P6_3mc", "property": "lattice thermal conductivity", "of": {"temperature_K": 300}, "method": {"name": "the phonons' Boltzmann equation with three-phonon, four-phonon and isotope scattering but none by spins, and wave-like tunnelling between branches, on forces from r²SCAN+U", "program": "The DFT code, phono3py 4.13 and FourPhonon 1.3, with our own scripts for the force constants", "known_error": "In our test of r²SCAN near 300 K on 44 crystals that are bonded in three dimensions, it lay typically 13% above single crystals' measured values and 50% above polycrystals', and one in ten was off by a factor of 2. None of those was a metal or a magnet, or held hydrogen."}, "notes": ["The conductivity is a mean over directions, for the perfect lattice as it is at 0 K, whether or not that survives to this temperature.", "The force constants were fitted to the forces in 40 randomly displaced supercells, with Born charges found by perturbation theory with PBEsol+U, on the crystal as relaxed in that, with a U of 3.32 eV on Co.", "The strongest bonds set the cubic forces' share, which says little of a loosely held atom.", "The carriers' medians are weighted by the heat that each mode carries, and that of the free path needn't be the product of the other two. These medians follow whichever modes still carry the heat, so more scattering can raise them.", "Branches are counted from the lowest at each wavevector.", "The phonons' mesh has 3,971 wavevectors, and a listed mode's share of the heat is that of all its equivalent wavevectors together. The modes nearest Γ also stand for the longer waves that the mesh misses, so their shares, and those of the lowest frequencies, depend on the mesh. The four-phonon rates are sampled at random, so the lifetime and share of a mode that is scattered mostly that way can be far off.", "The grains' walls are taken to scatter every phonon. The values by axis within one grain have the bulk crystal's tunnelling.", "The heat capacity and the diffusivity too are the vibrations' alone.", "Wavevectors q are in the reciprocal axes of the conventional cell.", "The remaining notes are on the crystal's structure and ground state.", "A non-collinear magnetic order, of which none was calculated, may be lower.", "In our tests on oxides, the gap in r²SCAN with a U missed measured ones by 0.5 eV on average, and was about as often too wide as too narrow.", "r²SCAN+U can choose the wrong magnetic order, or give one to a crystal that really has none."], "caution": "The crystal's structure or ground state is in some doubt; see the notes after the results.", "values": {"conductivity_W_per_m_K": 55, "conductivity_by_axis_W_per_m_K": {"a": 53, "b": 53, "c": 60}, "isotopically_pure_conductivity_W_per_m_K": 55, "conductivity_in_100_nm_grains_W_per_m_K": 26, "conductivity_by_axis_within_one_100_nm_grain_W_per_m_K": {"a": 25, "b": 25, "c": 29}, "frequency_below_which_heat_is_carried_in_100_nm_grains_cm-1": {"50%": 113, "90%": 186}, "percent_of_heat_by_the_lowest_three_branches_in_100_nm_grains": 64, "lattice_thermal_diffusivity_mm2_per_s": 20, "isochoric_heat_capacity_MJ_per_m3_K": 2.77, "heat_carriers": {"median_free_path_nm": 75, "median_speed_km_per_s": 2.6, "median_lifetime_ps": 25, "percent_of_heat_capacity_that_carries_half_the_heat": 3.9}, "frequency_below_which_heat_is_carried_cm-1": {"50%": 85, "90%": 153}, "percent_of_heat_by_frequency_cm-1": {"0 to 20": 2, "20 to 40": 16, "40 to 60": 14, "60 to 80": 14, "80 to 100": 12, "100 to 120": 15, "120 to 140": 11, "140 to 160": 8, "160 to 180": 2, "180 to 200": 1, "over 200": 4}, "percent_of_heat_by_branch": {"1": 19, "2": 27, "3": 30, "4": 12, "5": 9, "6": 1, "7 to 12": 1}, "modes_that_carry_the_most_heat": [{"branch": 3, "at": "q = (1/19, 0, 0)", "equivalent_wavevectors": 6, "frequency_cm-1": 38, "speed_km_per_s": 6.0, "lifetime_ps": 400, "percent_of_heat": 6.2}, {"branch": 3, "at": "q = (1/19, 0, 1/11)", "equivalent_wavevectors": 12, "frequency_cm-1": 51, "speed_km_per_s": 5.9, "lifetime_ps": 190, "percent_of_heat": 4.9}, {"branch": 3, "at": "q = (0, 0, 1/11)", "equivalent_wavevectors": 2, "frequency_cm-1": 38, "speed_km_per_s": 6.5, "lifetime_ps": 570, "percent_of_heat": 3.5}, {"branch": 2, "at": "q = (1/19, 0, 1/11)", "equivalent_wavevectors": 12, "frequency_cm-1": 23, "speed_km_per_s": 3.4, "lifetime_ps": 190, "percent_of_heat": 1.6}, {"branch": 3, "at": "q = (1/19, 0, 2/11)", "equivalent_wavevectors": 12, "frequency_cm-1": 79, "speed_km_per_s": 5.9, "lifetime_ps": 71, "percent_of_heat": 1.5}, {"branch": 3, "at": "q = (1/19, 1/19, 1/11)", "equivalent_wavevectors": 12, "frequency_cm-1": 74, "speed_km_per_s": 5.8, "lifetime_ps": 67, "percent_of_heat": 1.4}, {"branch": 3, "at": "q = (1/19, 1/19, 0)", "equivalent_wavevectors": 6, "frequency_cm-1": 65, "speed_km_per_s": 5.8, "lifetime_ps": 120, "percent_of_heat": 1.3}, {"branch": 2, "at": "q = (1/19, 0, 0)", "equivalent_wavevectors": 6, "frequency_cm-1": 16, "speed_km_per_s": 2.5, "lifetime_ps": 500, "percent_of_heat": 1.3}], "heat_capacity_weighted_anharmonic_linewidth_percent_of_frequency": 0.66, "cubic_forces_at_classical_thermal_displacements_percent_of_harmonic": 21, "four_phonon_percent_of_heat_carrying_phonons_scattering": 17, "tunnelling_percent_of_conductivity": 0}, "structure": {"cell": {"a": 3.246, "c": 5.233}, "sites": [["Co", "2b", "1/3", "2/3", 0], ["O", "2b", "1/3", "2/3", 0.3799]], "relaxed_in": "r²SCAN+U (U = 2.3 eV on Co)", "starting_structure": "a calculated one from the Materials Project"}, "ground_state": {"method": "r²SCAN+U", "program": "dft", "energy_above_hull_meV_per_atom": 0, "magnetic_order": "antiferromagnetic"}, "notes_on_the_results": {"notes": ["The forces are those of the antiferromagnetic state that was calculated, at 0 K. Its spins or orbitals then have less symmetry than the crystal, so the fit averages the force constants over their domains, and misses the harmonic forces by 3.1%. Heat that the spins carry is left out, and so is their scattering of phonons. That scattering would lower the lattice's part, above all where the spins are disordered. In our test at 300 K, MnF₂, MnO and MnTe, and NiO and Fe₂O₃ with a U, came out at 0.7 to 1.4 times their measured conductivities, but Cr₂O₃ at 3.4 times.", "The conductivity would be 24% higher without four-phonon scattering, and 5% lower in the relaxation-time approximation.", "Our own correction for the longest sound waves, which phono3py's mesh samples poorly, gives 8% of the conductivity.", "By the fitted force constants, the lowest optical mode at Γ is 88 cm⁻¹, moving the atoms mostly perpendicular to c, with 82% of its kinetic energy on Co and 18% on O; and the lowest mode of the waves that double the cell, at A, is 66 cm⁻¹, moving the atoms mostly perpendicular to c, with 80% of its kinetic energy on Co and 20% on O.", "A separate calculation of its harmonic spectrum, by frozen waves, found no imaginary mode at its own wavevectors.", "The remaining notes are on the crystal's structure and ground state.", "The lowest calculated mixture of competing phases rests on the fitted energy of Co, with which that metal's compounds are usually off by 0.1 eV for each of its atoms, and seldom by over 0.3. Alloys and other metal-rich compounds of Co are left out in r²SCAN+U, and one of them might lower the mixture."]}, "run_times": {"this_property": ["Drawing of randomly displaced supercells: 1 s on 4 vCPUs (Intel Xeon).", "r²SCAN+U single point, 44 runs (spin-polarised): from 33 s (48 atoms, 12 k-points) to 2.4 min (80 atoms, 18 k-points) on 16 vCPUs (AMD EPYC), summing to 47 min.", "PBEsol+U single point, 6 runs (16 atoms, spin-polarised): from 12 s (48 k-points) to 38 s (256 k-points) on 4 vCPUs (AMD EPYC), summing to 2.0 min.", "PBEsol+U search for the lowest filling of the orbitals, 2 runs (16 atoms, 3×3×3 k-mesh, spin-polarised, light settings): 19 to 57 s each on 4 vCPUs (AMD EPYC).", "PBEsol+U relaxation (16 atoms, 96 k-points, spin-polarised, 6 steps): 16 s on 16 vCPUs (AMD EPYC).", "PBEsol+U single point with band energies (16 atoms, 200 k-points, bands at 142 k-points, spin-polarised): 28 s on 16 vCPUs (AMD EPYC).", "PBEsol+U single point with band energies (16 atoms, 200 k-points, bands at 4 k-points, spin-polarised): 42 s on 4 vCPUs (AMD EPYC).", "PBEsol+U DFPT permittivity and Born charges with their ground state (16 atoms, 120 k-points, 480-point k-mesh for the field's response in a reduced basis, spin-polarised): 6.7 min on 16 vCPUs (AMD EPYC).", "phono3py and FourPhonon, phonon Boltzmann transport with three-phonon scattering and randomly sampled four-phonon processes, after a fit of force constants to given forces (4 atoms, 3,971 three-phonon q-points): 3.3 min on 16 vCPUs (Intel Xeon).", "Together these used 16 vCPU-hours."]}}